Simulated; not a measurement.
{"formula": "TlCl4", "space_group": "C2/m", "property": "spin–orbit splittings at the band edges", "method": {"name": "r²SCAN with spin–orbit coupling", "program": "dft", "known_error": "In our tests on 11 semiconductors with no atom heavier than tellurium, r²SCAN's split-off energies were typically 5% under the measured ones (in Carrier and Wei, arXiv:cond-mat/0403409), while its gaps are usually too narrow, and its spin splittings have had only one test against measurement (Sakano et al., arXiv:1205.3005)."}, "notes": ["The bands, and so the gap, were made self-consistent with spin–orbit coupling, with no atom moved.", "The crystal has an inversion, which with time reversal keeps every level twofold, so no band's spins are split.", "Coordinates of k are in the reciprocal axes of the conventional cell.", "The remaining notes are on the crystal's structure and ground state.", "The gap of a halide in r²SCAN+rVV10 is typically 25 to 35% too narrow, by our tests."], "structure": {"cell": {"a": 6.583, "b": 11.387, "c": 8.793, "beta": 102.04}, "sites": [["Tl", "4g", 0, 0.1673, 0], ["Cl", "4i", 0.1059, 0, 0.8288], ["Cl", "4i", 0.3517, 0, 0.5085], ["Cl", "8j", 0.1277, 0.3239, 0.8256]], "relaxed_in": "r²SCAN+rVV10", "starting_structure": "a calculated one from the Open Quantum Materials Database"}, "values": {"r²SCAN_gap_without_the_coupling_eV": 2.13, "r²SCAN_gap_with_the_coupling_eV": 2.15, "valence_top_at": "near k = (0.29, 0, −0.29)", "conduction_bottom_at": "Γ", "valence_spin_splitting_meV": 0, "valence_spin_splitting_coefficient_α_eV_Å": 0, "conduction_spin_splitting_meV": 0, "conduction_spin_splitting_coefficient_α_eV_Å": 0}, "ground_state": {"method": "r²SCAN+rVV10", "program": "dft", "energy_above_hull_meV_per_atom": 37, "magnetic_order": "none"}, "notes_on_the_results": {"notes": ["Without the coupling, neither edge is a threefold level that lies clear of the other bands, so no split-off energy is given."]}, "run_times": {"this_property": ["r²SCAN single point, 2 runs (10 atoms): 12 s (30 k-points) and 24 s (135 k-points) on 4 vCPUs (Intel Xeon).", "r²SCAN single point with band energies (10 atoms, 30 k-points, bands at 69 k-points): 10 s on 16 vCPUs (Intel Xeon).", "r²SCAN single point with band energies, 2 runs (10 atoms, 30 k-points): 11 s (bands at 16 k-points) and 13 s (bands at 11 k-points) on 4 vCPUs (Intel Xeon).", "r²SCAN+SOC single point with band energies (10 atoms, 30 k-points, with a search for the band edges over many further k-points): 10 s on 16 vCPUs (Intel Xeon).", "Together these used 9.3 vCPU-minutes."]}}